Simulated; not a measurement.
{"formula": "VS2", "space_group": "P-6m2", "property": "relaxed structure and formation energy", "method": {"name": "r²SCAN+rVV10", "program": "dft", "known_error": "On layered crystals in our tests, it missed measured formation enthalpies by 0.08 eV per atom and volumes by 1.9% on average. Its competing phases and elements may have used any of our builds. Put on one zero, their energies agreed within 0.13 meV per atom in nine of ten, but about one magnetic run in fifty ended in another state."}, "notes": ["A learned potential took the relaxation's first steps, and DFT finished it. No distortion of lower symmetry was looked for, except any that an order of spins or orbitals brings, so the crystal may be unstable against one.", "The hull is built from a list of measured and predicted phases of these elements, in the same method. Most of those were relaxed by a learned potential and then loosely by DFT, which in a few left the potential's cell as it was.", "In our tests the cohesive energies of 22 transition metals missed by 0.4 eV per atom on average, and a compound carries its elements' errors in proportion.", "The formation energy is relative to bcc V and orthorhombic S₈.", "Its gap is called direct or indirect in the zone of the magnetic cell, which is twice as large as the crystal's primitive cell and folds its bands.", "Without a U, the gap in r²SCAN+rVV10 of a compound with moments on an open d shell can be several times too narrow.", "r²SCAN+rVV10 can choose the wrong magnetic order, or give one to a crystal that really has none."], "caution": "Some of these results are doubtful; see the notes after them.", "values": {"formation_energy_eV_per_atom": -1.028, "energy_above_hull_meV_per_atom": 35, "cohesive_energy_eV_per_atom": 4.72, "band_gap_eV": 0.31, "gap_is_direct": false, "least_direct_gap_eV": 0.81, "density_g_per_cm3": 3.32, "volume_Å3_per_atom": 19.17, "magnetic_order": "antiferromagnetic", "kind_of_order_is_decided_in_this_method": true, "net_moment_μB_per_formula_unit": 0.0, "dimensions_of_bonding": 2, "is_polar": false, "nearest_neighbours_Å": {"V–S": 2.36}, "neighbours": {"V": "6 S at 2.36 Å and 6 V at 3.17 Å [VS₆ trigonal prism]", "S": "3 V at 2.36 Å"}, "lowest_mixture_of_other_formulas": [{"formula": "V5S8", "space_group": "C2/m", "share_of_atoms": 0.722, "formation_energy_eV_per_atom": -1.218, "structure_is_from": "the Materials Project"}, {"formula": "VS4", "space_group": "C2/c", "share_of_atoms": 0.278, "formation_energy_eV_per_atom": -0.661, "structure_is_from": "the Materials Project"}], "energy_above_that_mixture_meV_per_atom": 35}, "structure": {"cell": {"a": 3.171, "c": 6.604}, "sites": [["V", "1a", 0, 0, 0], ["S", "2h", "1/3", "2/3", 0.2244]], "relaxed_in": "r²SCAN+rVV10", "before_relaxation": {"source": "a calculated one from the Alexandria database", "space_group": "P-6m2", "cell": {"a": 3.179, "c": 7.055}, "sites": [["V", "1a", 0, 0, 0], ["S", "2h", "1/3", "2/3", 0.2112]]}}, "notes_on_the_results": {"notes": ["In a separate calculation of its elastic constants at 0 K, a strain lowered the structure's energy, so it came out mechanically unstable. These values are for it undistorted.", "Through its 6 S, V shares edges with 6 V.", "The strongest bonds, judged by their lengths, form layers, and the shortest contact between those is S–S at 3.64 Å.", "Another structure of this formula, one from the Materials Project in space group P6_3/mmc, lies 21 meV per atom below the crystal. That structure has a formation energy of −1.050 eV per atom and 17.7 Å³ per atom, and is listed with 6 atoms in its primitive cell. On its own mesh of k-points, that structure's gap is 0.1 eV in r²SCAN+rVV10 (a full calculation may find another magnetic order, and a gap that differs by about 1 eV)."]}, "run_times": {"relaxation_and_ground_state": ["The learned potential PET-OMat, first guess at the structure, which DFT may not use (3 atoms): 13 s on 4 vCPUs (AMD EPYC).", "r²SCAN+rVV10 single point, 7 runs: from 6 s (3 atoms, 864 k-points, light settings) to 21 s (6 atoms, 432 k-points, spin-polarised, light settings) on 4 vCPUs (AMD EPYC), summing to 82 s.", "r²SCAN+rVV10 single point, 5 runs (12 atoms, spin-polarised, light settings): from 8 s to 12 s (both of those: 216 k-points) on 16 vCPUs (AMD EPYC), summing to 52 s.", "r²SCAN+rVV10 relaxation, 2 runs (3 atoms, spin-polarised): 15 s (324 k-points, 7 steps) and 20 s (864 k-points, 5 steps) on 4 vCPUs (AMD EPYC).", "r²SCAN+rVV10 relaxation, 2 runs (spin-polarised): 12 s (3 atoms, 4,410 k-points, 2 steps) and 14 s (6 atoms, 2,205 k-points, 5 steps) on 16 vCPUs (AMD EPYC).", "r²SCAN+rVV10 single point with band energies, 3 runs (6 atoms, 2,205 k-points, spin-polarised): from 13 s (bands at 22 k-points) to 17 s (bands at 116 k-points) on 16 vCPUs (AMD EPYC), summing to 45 s.", "Together these used 41 vCPU-minutes."]}}